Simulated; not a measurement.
{"material": "amorphous Al₆₈Hf₂₇La₅ oxide", "family": "amorphous high-κ oxides", "design": {"base": "Al", "second": "La", "second_percent": 5, "third": "Hf", "third_percent": 27, "fourth": null, "fourth_percent": 0, "nitrogen": 0}, "nominal_atomic_percent": {"Al": 25.81, "Hf": 10.25, "La": 1.9, "O": 62.05}, "method": "One cell of this glass, which learned potentials quenched from the melt and DFT then relaxed. One cell's values scatter about the glass's. Springs kept the hot anions from pairing. So fast a quench leaves more disorder than a real glass has, and the composition may really crystallise or unmix. VASP then calculated the cells in r²SCAN+rVV10 at one k-point, without spin. A cell counts as relaxed if no force is over 0.15 eV/Å. A learned potential proposes how the ions follow a strain or a field, and directions in which it slides are pinned. That can leave one cell's modulus a fifth too high. The moduli are Voigt's averages, an upper bound. Neighbours are counted within 1.32 times the cation's usual distance to its three nearest anions, and their means are over the cations. The mean bond length averages each kind of bond's median. The formation energy is from the elements' crystals and molecules, whose runs had their own cutoff and k-meshes, with no correction. The electrons' responses are plain r²SCAN's. The spectrum is of independent electrons on a finer mesh, with the empty bands raised by HSE06's shift. Tauc's line is fitted where α is 30,000 to 200,000 per cm, and no gap is given where it ends well below the cells' lowest transitions. The index is at 633 nm, from ε∞ in a finite field, with that spectrum's dispersion.", "check_against_measurements": {"summary": "Against measurements on dense films and bulk glasses of oxides and oxynitrides, this method's mean error, and its root-mean-square error in a change, were: density 1% low and 5% (45 cases); Young's modulus 18% low and 21% (29 cases); index 1% high and 3% (34 cases); dielectric constant κ 3% low and 37% (76 cases); Tauc gap 13% low and 23% (31 cases, and 1 with no value). Over amorphous materials of all sorts, they were 1% high and 2% for 50 bond lengths, and 1% high and 13% for 53 coordination numbers. No formation energy or thermal conductivity was compared.", "properties": {"density": {"bar": "met", "least_change_taken_as_resolved": "12%"}, "Young's modulus": {"bar": "missed, with an error in a change of 21% (23% among films), against a bar of 11% and 64% for predicting no change", "least_change_taken_as_resolved": "26%"}, "refractive index": {"bar": "missed, with an error in a change of 4.1% among films, against a bar of 3.5% and 19% for predicting no change", "least_change_taken_as_resolved": "7%"}, "dielectric constant κ": {"bar": "missed, with an error in a change of 37% (45% among films), against a bar of 15% and 90% for predicting no change", "least_change_taken_as_resolved": "57%"}, "Tauc gap": {"bar": "missed, with an error in a change of 23%, against a bar of 9% and 39% for predicting no change", "least_change_taken_as_resolved": "26%"}, "mean bond length": {"bar": "missed, with an error in a change of 2.7% among films, against a bar of 2% and 22% for predicting no change", "least_change_taken_as_resolved": "4%"}, "mean coordination number": {"bar": "missed, with an error in a change of 13% (15% among films), against a bar of 10% and 69% for predicting no change", "least_change_taken_as_resolved": "17%"}}}, "atoms_in_the_cell": {"Al": 26, "Hf": 10, "La": 2, "O": 62}, "density_g_per_cm3": 5.488, "youngs_modulus_gpa": 143.943, "mean_coordination": 5.342, "mean_bond_length_angstrom": 1.963, "formation_energy_ev_per_atom": -3.39, "static_dielectric_constant": 12.674, "refractive_index": 1.843, "tauc_gap_ev": 5.945, "bulk_modulus_gpa": 120.357, "shear_modulus_gpa": 55.334, "electronic_dielectric_constant": 3.326, "hse06_gap_between_levels_at_gamma_ev": 5.514, "failures": [], "structure_from_the_learned_potential": {"cubic_cell_side_angstrom": 10.446, "positions_angstrom": {"Al": [[4.205, 2.825, 7.166], [4.315, 10.437, 7.3], [2.864, 1.706, 9.76], [6.716, 4.321, 5.596], [4.233, 8.229, 9.162], [1.689, 9.586, 3.469], [3.237, 5.412, 8.613], [0.326, 6.59, 9.14], [4.129, 8.055, 4.944], [6.03, 5.927, 7.871], [2.942, 9.558, 1.072], [0.025, 2.753, 0.162], [1.358, 3.197, 5.498], [6.164, 9.3, 0.457], [9.058, 0.615, 1.359], [9.469, 10.367, 6.874], [3.805, 0.803, 4.073], [8.477, 5.336, 9.861], [2.138, 5.444, 1.101], [7.57, 3.858, 3.003], [9.888, 4.745, 2.056], [1.062, 6.112, 4.367], [4.457, 7.003, 1.763], [8.691, 6.745, 6.11], [9.243, 4.044, 7.24], [9.374, 2.091, 4.386]], "Hf": [[1.733, 2.442, 2.68], [6.455, 1.223, 5.309], [7.009, 6.791, 2.932], [7.462, 1.431, 8.982], [5.505, 1.494, 1.477], [0.362, 10.357, 9.44], [10.187, 7.768, 1.355], [6.914, 8.976, 7.163], [5.23, 4.18, 0.029], [8.728, 9.291, 4.256]], "La": [[1.428, 8.287, 6.741], [4.007, 4.873, 4.327]], "O": [[5.502, 5.472, 6.269], [2.604, 0.467, 2.608], [7.381, 7.065, 7.489], [4.976, 8.671, 6.409], [10.44, 6.53, 5.711], [3.758, 2.423, 0.737], [9.249, 1.45, 10.089], [6.517, 3.156, 1.792], [8.787, 0.637, 3.127], [1.558, 4.406, 4.201], [10.213, 3.196, 6.117], [3.26, 9.254, 8.137], [8.196, 2.868, 7.99], [8.572, 8.252, 2.518], [6.774, 5.122, 9.367], [1.016, 6.463, 0.305], [2.648, 6.915, 5.065], [1.781, 6.208, 8.124], [7.846, 7.314, 4.666], [0.245, 1.598, 1.549], [6.157, 0.53, 7.426], [5.972, 2.278, 9.958], [1.254, 2.331, 9.456], [4.43, 4.087, 8.42], [1.614, 8.683, 1.978], [7.205, 0.285, 0.775], [5.411, 5.531, 1.476], [7.564, 2.775, 4.549], [3.493, 2.57, 3.658], [8.424, 10.17, 8.284], [0.414, 8.387, 8.908], [3.758, 1.46, 8.255], [9.378, 3.434, 3.126], [5.899, 8.937, 9.183], [0.32, 9.252, 4.446], [6.462, 4.928, 3.935], [3.033, 6.078, 2.418], [9.085, 6.904, 10.34], [3.152, 9.486, 4.487], [9.846, 9.635, 0.659], [8.204, 4.998, 6.201], [9.363, 4.114, 0.367], [9.05, 8.696, 6.362], [0.179, 6.252, 2.804], [0.838, 1.834, 4.357], [8.187, 5.393, 2.14], [2.836, 3.494, 6.328], [4.65, 10.172, 0.932], [9.644, 5.307, 8.445], [5.713, 2.958, 6.202], [4.535, 6.642, 8.531], [6.116, 7.922, 1.466], [8.802, 0.856, 5.603], [0.616, 0.136, 7.439], [2.193, 0.089, 10.266], [3.642, 7.976, 0.397], [6.93, 9.699, 5.195], [3.284, 4.991, 10.332], [5.507, 0.89, 3.467], [4.277, 0.945, 5.783], [1.132, 4.016, 1.475], [4.985, 7.293, 3.606]]}}, "structure_relaxed_by_dft": {"cubic_cell_side_angstrom": 10.436, "positions_angstrom": {"Al": [[4.188, 2.795, 7.163], [4.33, 10.403, 7.313], [2.825, 1.672, 9.74], [6.703, 4.31, 5.581], [4.244, 8.211, 9.173], [1.694, 9.559, 3.472], [3.251, 5.399, 8.628], [0.331, 6.585, 9.125], [4.138, 8.046, 4.972], [6.043, 5.923, 7.859], [2.927, 9.55, 1.057], [0.022, 2.759, 0.164], [1.355, 3.16, 5.442], [6.168, 9.33, 0.46], [9.039, 0.625, 1.36], [9.46, 10.394, 6.857], [3.813, 0.777, 4.101], [8.491, 5.325, 9.822], [2.14, 5.445, 1.112], [7.542, 3.862, 2.984], [9.885, 4.739, 2.061], [1.059, 6.109, 4.377], [4.457, 7.017, 1.786], [8.679, 6.732, 6.104], [9.242, 4.015, 7.206], [9.388, 2.103, 4.374]], "Hf": [[1.818, 2.406, 2.573], [6.465, 1.223, 5.307], [6.999, 6.794, 2.916], [7.419, 1.442, 9.0], [5.417, 1.508, 1.507], [0.306, 10.366, 9.418], [10.171, 7.764, 1.345], [6.945, 8.972, 7.172], [5.264, 4.213, 0.039], [8.717, 9.282, 4.252]], "La": [[1.425, 8.303, 6.748], [3.993, 4.855, 4.368]], "O": [[5.492, 5.474, 6.265], [2.66, 0.409, 2.595], [7.392, 7.052, 7.484], [4.992, 8.669, 6.428], [10.422, 6.528, 5.716], [3.617, 2.373, 0.797], [9.206, 1.482, 10.104], [6.432, 3.195, 1.784], [8.779, 0.636, 3.122], [1.557, 4.412, 4.194], [10.173, 3.168, 6.027], [3.268, 9.221, 8.139], [8.188, 2.846, 7.97], [8.569, 8.232, 2.51], [6.791, 5.099, 9.334], [1.017, 6.454, 0.305], [2.641, 6.917, 5.068], [1.809, 6.216, 8.135], [7.842, 7.308, 4.665], [0.272, 1.572, 1.523], [6.167, 0.534, 7.438], [5.909, 2.286, 9.974], [1.222, 2.314, 9.421], [4.419, 4.059, 8.418], [1.594, 8.673, 1.967], [7.184, 0.33, 0.781], [5.481, 5.606, 1.449], [7.542, 2.79, 4.541], [3.529, 2.538, 3.649], [8.449, 10.196, 8.295], [0.401, 8.383, 8.891], [3.76, 1.436, 8.265], [9.34, 3.412, 3.094], [5.911, 8.93, 9.182], [0.318, 9.246, 4.445], [6.448, 4.936, 3.927], [3.064, 6.041, 2.429], [9.084, 6.897, 10.297], [3.141, 9.47, 4.525], [9.802, 9.625, 0.646], [8.187, 4.986, 6.199], [9.358, 4.121, 0.362], [9.03, 8.715, 6.363], [0.193, 6.244, 2.804], [0.87, 1.826, 4.273], [8.192, 5.394, 2.145], [2.818, 3.448, 6.309], [4.629, 10.194, 0.847], [9.664, 5.274, 8.413], [5.69, 2.958, 6.187], [4.568, 6.617, 8.569], [6.091, 8.005, 1.53], [8.776, 0.868, 5.582], [0.621, 0.157, 7.418], [2.149, 0.063, 10.241], [3.642, 7.965, 0.419], [6.927, 9.689, 5.202], [3.308, 4.979, 10.353], [5.511, 0.859, 3.474], [4.287, 0.934, 5.802], [1.134, 4.005, 1.462], [4.973, 7.298, 3.624]]}}, "run_times": ["melt and quench on the learned potential PET-MAD-S 1.6 (with VASP's single points, to correct its pressure), 6 runs (100 to 103 atoms): 7,038 to 7,740 s each on 4 vCPUs (AMD EPYC).", "r²SCAN+rVV10 relaxation in VASP, 6 runs (100 to 103 atoms): 276 to 855 s each on 16 vCPUs (AMD EPYC, Intel Xeon).", "r²SCAN response to a field in VASP, 4 runs (100 to 103 atoms): 744 to 2,358 s each on 16 vCPUs (AMD EPYC, Intel Xeon).", "r²SCAN+rVV10 force constants in VASP, 4 runs (100 to 103 atoms): 544 to 858 s each on 16 vCPUs (AMD EPYC).", "r²SCAN+rVV10 elastic constants in VASP, 6 runs (100 to 103 atoms): 715 to 1,342 s each on 16 vCPUs (AMD EPYC).", "HSE06 levels in VASP, 4 runs (100 to 103 atoms): 125 to 291 s each on 16 vCPUs (AMD EPYC, Intel Xeon).", "r²SCAN optical spectrum in VASP, 4 runs (100 to 103 atoms): 543 to 731 s each on 16 vCPUs (AMD EPYC)."]}